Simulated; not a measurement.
{"material": "GaAs₀.₃₇₅P₀.₆₂₅/Zn₀.₈₁₂₅Cd₀.₁₈₇₅S on Al₀.₄₃₇₅Ga₀.₅₆₂₅P(110)", "family": "junctions between semiconductors of different families", "design": {"substrate": "Al0.4375Ga0.5625P", "face": "110", "first": "GaAs0.375P0.625", "second": "Zn0.8125Cd0.1875S"}, "junction": "GaAs₀.₃₇₅P₀.₆₂₅/Zn₀.₈₁₂₅Cd₀.₁₈₇₅S on Al₀.₄₃₇₅Ga₀.₅₆₂₅P(110)", "substrate": "Al0.4375Ga0.5625P", "face": "110", "method": "VASP. Each layer is strained to the substrate's lattice and relaxed in r²SCAN+rVV10. Its band edges are HSE06's, plus the shift that spin–orbit coupling gives the valence edge in r²SCAN. A superlattice of the two, relaxed in r²SCAN, lines them up. An alloy's conduction edge is the centre of its lowest unfolded valley. Its valence edge comes from the centre of its cell's three top levels, split again by the standard three-band formula, with its parents' calculated splitting under this strain and the cell's own strength of spin–orbit coupling.", "check_against_measurements": {"summary": "Against 14 measured junctions between families, the barrier for holes missed by 0.38 eV on average and by up to 0.75. Ten have germanium or its tin alloy as one side, six of them from one laboratory, and all ten steps came out too large in size. Only two join a III–V to a II–VI, and both came out about 0.2 eV too small. The other two, with silicon and copper chloride, came out 0.6 eV too small, and silicon-rich layers were left out of these rules after that was seen. Ten were measured on (001), where the offset depends on the interface's make-up, and all were calculated on (110). Barriers for electrons missed by 0.34 on average, their changes were no better than predicting none, and the gaps weren't scored.", "properties": {"barrier for holes": {"bar": "missed, with values 0.38 eV off on average against a bar of 0.34, though its error in a change is 0.17 where predicting no change has 0.49", "least_change_taken_as_resolved": "0.65 eV"}}, "failed": {"barrier for electrons": "an error in a change of 0.34 eV, against a bar of 0.17 and 0.33 for predicting no change"}}, "limits": "The atoms are at rest and the interfaces abrupt. Each layer is taken as coherent and uniform, whether or not it could be grown so. This method's gaps are mostly too small, by up to about 0.3 eV in cubic III–V compounds, 0.5 in cubic II–VI ones and 0.9 in ZnO, so it can close a narrow gap that is really open. Real interfaces between families mix and dope each other, which is left out. Against the centre of the top levels in cells of 256 atoms, in r²SCAN without spin–orbit coupling, an alloy's valence edge was mostly within 0.04 eV, but up to 0.12 too low in alloys of very unlike anions, whose highest, partly localised level lay up to 0.18 above it. The small cell also mixes the valleys, so the conduction edge can lie 0.3 eV above the cell's lowest level, and is then uncertain by about 0.1.", "definition": "A barrier is the step in energy that a carrier meets in passing from the first layer into the second, as the mean of the superlattice's two interfaces. For electrons it is the second layer's conduction edge less the first's, and for holes the first layer's valence edge less the second's.", "barriers_eV": {"HSE06": {"electrons": -0.184, "holes": 1.33}, "HSE06 with spin–orbit coupling": {"electrons": -0.184, "holes": 1.366}}, "alignment_as_calculated": "of type II, with electrons in the second layer and holes in the first, whose edges lie 1.67 eV apart, though its smaller barrier is near enough to zero for the method's error to change the type", "first_layer": {"material": "GaAs0.375P0.625", "cell": "one special quasirandom structure of 32 atoms", "unstrained_a_by_Vegards_law_A": 5.516, "mean_strain_in_plane_percent": -1.25, "strain_along_growth_axis_percent": 0.69, "mean_tensile_stress_in_plane_GPa": -2.3, "mean_bond_lengths_A": {"Ga–As": 2.415, "Ga–P": 2.351}, "band_gap_eV": {"HSE06": 1.908, "HSE06 with spin–orbit coupling": 1.857}, "HSE06_valleys_above_conduction_edge_eV": {"X": [0.15, 0.15, 0.0], "Δ": [0.14, 0.14, 0.01], "L": [0.37, 0.37, 0.16, 0.16], "Γ": [0.43]}, "splitting_of_top_two_valence_bands_from_its_parents_under_this_strain_eV": 0.077, "small_cells_own_highest_level_above_the_valence_edge_eV": 0.013, "structure_before_relaxing": {"cell_A": [[7.703, 0.0, 0.0], [0.0, 10.894, 0.0], [0.0, 0.0, 7.86]], "symbols": ["Ga", "As", "Ga", "As", "Ga", "P", "Ga", "As", "Ga", "P", "Ga", "P", "Ga", "P", "Ga", "As", "Ga", "As", "Ga", "P", "Ga", "P", "Ga", "As", "Ga", "P", "Ga", "P", "Ga", "P", "Ga", "P"], "positions_A": [[0.0, 0.0, 0.982], [0.0, 1.362, 2.947], [1.926, 2.724, 2.947], [1.926, 4.085, 0.982], [0.0, 0.0, 4.912], [0.0, 1.362, 6.877], [1.926, 2.724, 6.877], [1.926, 4.085, 4.912], [0.0, 5.447, 0.982], [0.0, 6.809, 2.947], [1.926, 8.171, 2.947], [1.926, 9.532, 0.982], [0.0, 5.447, 4.912], [0.0, 6.809, 6.877], [1.926, 8.171, 6.877], [1.926, 9.532, 4.912], [3.852, 0.0, 0.982], [3.852, 1.362, 2.947], [5.777, 2.724, 2.947], [5.777, 4.085, 0.982], [3.852, 0.0, 4.912], [3.852, 1.362, 6.877], [5.777, 2.724, 6.877], [5.777, 4.085, 4.912], [3.852, 5.447, 0.982], [3.852, 6.809, 2.947], [5.777, 8.171, 2.947], [5.777, 9.532, 0.982], [3.852, 5.447, 4.912], [3.852, 6.809, 6.877], [5.777, 8.171, 6.877], [5.777, 9.532, 4.912]]}, "structure_after_relaxing": {"cell_A": [[7.703, 0.0, 0.0], [0.0, 10.894, 0.0], [0.0, 0.0, 7.855]], "symbols": ["Ga", "As", "Ga", "As", "Ga", "P", "Ga", "As", "Ga", "P", "Ga", "P", "Ga", "P", "Ga", "As", "Ga", "As", "Ga", "P", "Ga", "P", "Ga", "As", "Ga", "P", "Ga", "P", "Ga", "P", "Ga", "P"], "positions_A": [[-0.003, -0.052, 0.936], [-0.016, 1.327, 2.932], [1.926, 2.732, 2.945], [1.926, 4.102, 0.966], [-0.05, -0.005, 4.957], [-0.015, 1.333, 6.889], [1.926, 2.658, 6.876], [1.926, 4.101, 4.927], [-0.048, 5.492, 0.975], [-0.014, 6.826, 2.931], [1.926, 8.155, 2.894], [1.926, 9.503, 0.966], [-0.003, 5.538, 4.915], [-0.014, 6.824, 6.887], [1.926, 8.133, 6.922], [1.926, 9.502, 4.922], [3.854, -0.052, 0.936], [3.868, 1.326, 2.931], [5.777, 2.781, 2.892], [5.777, 4.104, 0.965], [3.902, -0.005, 4.957], [3.867, 1.333, 6.889], [5.777, 2.706, 6.924], [5.777, 4.097, 4.924], [3.9, 5.492, 0.975], [3.866, 6.826, 2.931], [5.777, 8.199, 2.943], [5.777, 9.501, 0.968], [3.855, 5.538, 4.915], [3.866, 6.824, 6.887], [5.777, 8.179, 6.875], [5.777, 9.5, 4.924]]}}, "second_layer": {"material": "Zn0.8125Cd0.1875S", "cell": "one special quasirandom structure of 32 atoms", "unstrained_a_by_Vegards_law_A": 5.463, "mean_strain_in_plane_percent": -0.29, "strain_along_growth_axis_percent": 0.2, "mean_tensile_stress_in_plane_GPa": -0.3, "mean_bond_lengths_A": {"Cd–S": 2.5, "Zn–S": 2.334}, "band_gap_eV": {"HSE06": 3.054, "HSE06 with spin–orbit coupling": 3.04}, "HSE06_valleys_above_conduction_edge_eV": {"Γ": [0.0], "X": [1.29, 1.28, 1.21], "L": [1.37, 1.37, 1.33, 1.33], "Δ": [1.42, 1.41, 1.34]}, "splitting_of_top_two_valence_bands_from_its_parents_under_this_strain_eV": 0.015, "small_cells_own_highest_level_above_the_valence_edge_eV": 0.006, "structure_before_relaxing": {"cell_A": [[7.703, 0.0, 0.0], [0.0, 10.894, 0.0], [0.0, 0.0, 7.739]], "symbols": ["Zn", "S", "Zn", "S", "Zn", "S", "Zn", "S", "Zn", "S", "Zn", "S", "Zn", "S", "Zn", "S", "Zn", "S", "Zn", "S", "Cd", "S", "Cd", "S", "Zn", "S", "Zn", "S", "Cd", "S", "Zn", "S"], "positions_A": [[0.0, 0.0, 0.967], [0.0, 1.362, 2.902], [1.926, 2.724, 2.902], [1.926, 4.085, 0.967], [0.0, 0.0, 4.837], [0.0, 1.362, 6.772], [1.926, 2.724, 6.772], [1.926, 4.085, 4.837], [0.0, 5.447, 0.967], [0.0, 6.809, 2.902], [1.926, 8.171, 2.902], [1.926, 9.532, 0.967], [0.0, 5.447, 4.837], [0.0, 6.809, 6.772], [1.926, 8.171, 6.772], [1.926, 9.532, 4.837], [3.852, 0.0, 0.967], [3.852, 1.362, 2.902], [5.777, 2.724, 2.902], [5.777, 4.085, 0.967], [3.852, 0.0, 4.837], [3.852, 1.362, 6.772], [5.777, 2.724, 6.772], [5.777, 4.085, 4.837], [3.852, 5.447, 0.967], [3.852, 6.809, 2.902], [5.777, 8.171, 2.902], [5.777, 9.532, 0.967], [3.852, 5.447, 4.837], [3.852, 6.809, 6.772], [5.777, 8.171, 6.772], [5.777, 9.532, 4.837]]}, "structure_after_relaxing": {"cell_A": [[7.703, 0.0, 0.0], [0.0, 10.894, 0.0], [0.0, 0.0, 7.741]], "symbols": ["Zn", "S", "Zn", "S", "Zn", "S", "Zn", "S", "Zn", "S", "Zn", "S", "Zn", "S", "Zn", "S", "Zn", "S", "Zn", "S", "Cd", "S", "Cd", "S", "Zn", "S", "Zn", "S", "Cd", "S", "Zn", "S"], "positions_A": [[0.014, -0.03, 0.987], [0.001, 1.328, 2.889], [1.886, 2.724, 2.865], [1.909, 4.113, 0.968], [0.019, -0.038, 4.811], [0.105, 1.225, 6.775], [1.878, 2.724, 6.813], [1.815, 3.98, 4.841], [0.017, 5.481, 0.984], [0.017, 6.809, 2.892], [1.89, 8.175, 2.869], [1.914, 9.528, 0.983], [0.026, 5.476, 4.817], [0.003, 6.779, 6.782], [1.886, 8.169, 6.816], [1.822, 9.401, 4.834], [3.837, -0.03, 0.993], [3.856, 1.462, 2.788], [5.82, 2.724, 2.857], [5.777, 4.218, 1.077], [3.842, -0.024, 4.809], [3.74, 1.357, 6.886], [5.818, 2.731, 6.813], [5.887, 4.086, 4.723], [3.821, 5.488, 0.99], [3.847, 6.939, 2.797], [5.824, 8.176, 2.866], [5.789, 9.552, 0.969], [3.821, 5.485, 4.828], [3.851, 6.912, 6.888], [5.82, 8.17, 6.812], [5.889, 9.425, 4.837]]}}, "superlattice_before_relaxing": {"cell_A": [[7.703, 0.0, 0.0], [0.0, 10.894, 0.0], [0.0, 0.0, 31.192]], "symbols": ["Ga", "As", "Ga", "As", "Ga", "P", "Ga", "As", "Ga", "P", "Ga", "P", "Ga", "P", "Ga", "As", "Ga", "As", "Ga", "P", "Ga", "P", "Ga", "As", "Ga", "P", "Ga", "P", "Ga", "P", "Ga", "P", "Ga", "As", "Ga", "As", "Ga", "P", "Ga", "As", "Ga", "P", "Ga", "P", "Ga", "P", "Ga", "As", "Ga", "As", "Ga", "P", "Ga", "P", "Ga", "As", "Ga", "P", "Ga", "P", "Ga", "P", "Ga", "P", "Zn", "S", "Zn", "S", "Zn", "S", "Zn", "S", "Zn", "S", "Zn", "S", "Zn", "S", "Zn", "S", "Zn", "S", "Zn", "S", "Cd", "S", "Cd", "S", "Zn", "S", "Zn", "S", "Cd", "S", "Zn", "S", "Zn", "S", "Zn", "S", "Zn", "S", "Zn", "S", "Zn", "S", "Zn", "S", "Zn", "S", "Zn", "S", "Zn", "S", "Zn", "S", "Cd", "S", "Cd", "S", "Zn", "S", "Zn", "S", "Cd", "S", "Zn", "S"], "positions_A": [[7.701, 10.842, 0.936], [7.687, 1.327, 2.932], [1.926, 2.732, 2.945], [1.926, 4.102, 0.966], [7.653, 10.889, 4.957], [7.688, 1.333, 6.889], [1.926, 2.658, 6.876], [1.926, 4.101, 4.927], [7.655, 5.492, 0.975], [7.689, 6.826, 2.931], [1.926, 8.155, 2.894], [1.926, 9.503, 0.966], [7.7, 5.538, 4.915], [7.689, 6.824, 6.887], [1.926, 8.133, 6.922], [1.926, 9.502, 4.922], [3.854, 10.842, 0.936], [3.868, 1.326, 2.931], [5.777, 2.781, 2.892], [5.777, 4.104, 0.965], [3.902, 10.889, 4.957], [3.867, 1.333, 6.889], [5.777, 2.706, 6.924], [5.777, 4.097, 4.924], [3.9, 5.492, 0.975], [3.866, 6.826, 2.931], [5.777, 8.199, 2.943], [5.777, 9.501, 0.968], [3.855, 5.538, 4.915], [3.866, 6.824, 6.887], [5.777, 8.179, 6.875], [5.777, 9.5, 4.924], [7.701, 10.842, 8.79], [7.687, 1.327, 10.786], [1.926, 2.732, 10.8], [1.926, 4.102, 8.821], [7.653, 10.889, 12.811], [7.688, 1.333, 14.743], [1.926, 2.658, 14.73], [1.926, 4.101, 12.781], [7.655, 5.492, 8.83], [7.689, 6.826, 10.785], [1.926, 8.155, 10.748], [1.926, 9.503, 8.821], [7.7, 5.538, 12.769], [7.689, 6.824, 14.741], [1.926, 8.133, 14.777], [1.926, 9.502, 12.777], [3.854, 10.842, 8.79], [3.868, 1.326, 10.786], [5.777, 2.781, 10.747], [5.777, 4.104, 8.82], [3.902, 10.889, 12.811], [3.867, 1.333, 14.743], [5.777, 2.706, 14.779], [5.777, 4.097, 12.778], [3.9, 5.492, 8.83], [3.866, 6.826, 10.785], [5.777, 8.199, 10.798], [5.777, 9.501, 8.822], [3.855, 5.538, 12.769], [3.866, 6.824, 14.741], [5.777, 8.179, 14.729], [5.777, 9.5, 12.778], [0.014, 10.864, 16.696], [0.001, 1.328, 18.598], [1.886, 2.724, 18.574], [1.909, 4.113, 16.677], [0.019, 10.856, 20.52], [0.105, 1.225, 22.484], [1.878, 2.724, 22.522], [1.815, 3.98, 20.55], [0.017, 5.481, 16.693], [0.017, 6.809, 18.601], [1.89, 8.175, 18.578], [1.914, 9.528, 16.692], [0.026, 5.476, 20.526], [0.003, 6.779, 22.491], [1.886, 8.169, 22.525], [1.822, 9.401, 20.543], [3.837, 10.864, 16.702], [3.856, 1.462, 18.497], [5.82, 2.724, 18.566], [5.777, 4.218, 16.786], [3.842, 10.87, 20.518], [3.74, 1.357, 22.596], [5.818, 2.731, 22.522], [5.887, 4.086, 20.432], [3.821, 5.488, 16.699], [3.847, 6.939, 18.506], [5.824, 8.176, 18.575], [5.789, 9.552, 16.678], [3.821, 5.485, 20.537], [3.851, 6.912, 22.597], [5.82, 8.17, 22.521], [5.889, 9.425, 20.546], [0.014, 10.864, 24.438], [0.001, 1.328, 26.339], [1.886, 2.724, 26.315], [1.909, 4.113, 24.418], [0.019, 10.856, 28.261], [0.105, 1.225, 30.225], [1.878, 2.724, 30.264], [1.815, 3.98, 28.292], [0.017, 5.481, 24.435], [0.017, 6.809, 26.342], [1.89, 8.175, 26.32], [1.914, 9.528, 24.433], [0.026, 5.476, 28.267], [0.003, 6.779, 30.232], [1.886, 8.169, 30.267], [1.822, 9.401, 28.284], [3.837, 10.864, 24.443], [3.856, 1.462, 26.238], [5.82, 2.724, 26.307], [5.777, 4.218, 24.527], [3.842, 10.87, 28.259], [3.74, 1.357, 30.337], [5.818, 2.731, 30.264], [5.887, 4.086, 28.173], [3.821, 5.488, 24.44], [3.847, 6.939, 26.248], [5.824, 8.176, 26.316], [5.789, 9.552, 24.42], [3.821, 5.485, 28.279], [3.851, 6.912, 30.338], [5.82, 8.17, 30.262], [5.889, 9.425, 28.288]]}, "superlattice_after_relaxing": {"cell_A": [[7.703, 0.0, 0.0], [0.0, 10.894, 0.0], [0.0, 0.0, 31.192]], "symbols": ["Ga", "As", "Ga", "As", "Ga", "P", "Ga", "As", "Ga", "P", "Ga", "P", "Ga", "P", "Ga", "As", "Ga", "As", "Ga", "P", "Ga", "P", "Ga", "As", "Ga", "P", "Ga", "P", "Ga", "P", "Ga", "P", "Ga", "As", "Ga", "As", "Ga", "P", "Ga", "As", "Ga", "P", "Ga", "P", "Ga", "P", "Ga", "As", "Ga", "As", "Ga", "P", "Ga", "P", "Ga", "As", "Ga", "P", "Ga", "P", "Ga", "P", "Ga", "P", "Zn", "S", "Zn", "S", "Zn", "S", "Zn", "S", "Zn", "S", "Zn", "S", "Zn", "S", "Zn", "S", "Zn", "S", "Zn", "S", "Cd", "S", "Cd", "S", "Zn", "S", "Zn", "S", "Cd", "S", "Zn", "S", "Zn", "S", "Zn", "S", "Zn", "S", "Zn", "S", "Zn", "S", "Zn", "S", "Zn", "S", "Zn", "S", "Zn", "S", "Zn", "S", "Cd", "S", "Cd", "S", "Zn", "S", "Zn", "S", "Cd", "S", "Zn", "S"], "positions_A": [[7.711, 10.839, 1.011], [7.685, 1.442, 2.923], [1.929, 2.847, 2.936], [1.918, 4.162, 0.92], [7.651, 11.01, 4.966], [7.69, 1.441, 6.91], [1.927, 2.764, 6.906], [1.927, 4.193, 4.943], [7.683, 5.561, 1.087], [7.694, 6.953, 2.981], [1.922, 8.273, 2.952], [1.913, 9.513, 0.973], [7.701, 5.632, 4.944], [7.693, 6.929, 6.908], [1.926, 8.244, 6.95], [1.925, 9.629, 4.963], [3.831, 10.835, 1.031], [3.866, 1.428, 2.946], [5.771, 2.896, 2.938], [5.771, 4.272, 1.069], [3.905, 11.006, 4.984], [3.87, 1.443, 6.917], [5.782, 2.811, 6.972], [5.777, 4.192, 4.977], [3.86, 5.573, 1.1], [3.853, 6.949, 3.0], [5.773, 8.313, 2.974], [5.778, 9.542, 0.965], [3.854, 5.633, 4.958], [3.867, 6.934, 6.913], [5.782, 8.286, 6.902], [5.779, 9.614, 4.953], [7.706, 10.949, 8.81], [7.692, 1.426, 10.81], [1.93, 2.833, 10.843], [1.93, 4.204, 8.857], [7.664, 10.998, 12.843], [7.703, 1.407, 14.787], [1.935, 2.721, 14.741], [1.933, 4.214, 12.826], [7.662, 5.599, 8.85], [7.695, 6.935, 10.799], [1.93, 8.261, 10.774], [1.93, 9.611, 8.849], [7.71, 5.658, 12.783], [7.702, 6.876, 14.783], [1.935, 8.172, 14.749], [1.932, 9.607, 12.803], [3.858, 10.948, 8.811], [3.875, 1.431, 10.803], [5.786, 2.886, 10.778], [5.783, 4.214, 8.856], [3.904, 10.998, 12.827], [3.867, 1.403, 14.766], [5.784, 2.734, 14.722], [5.785, 4.216, 12.797], [3.902, 5.599, 8.849], [3.872, 6.939, 10.791], [5.785, 8.309, 10.825], [5.783, 9.609, 8.849], [3.86, 5.657, 12.765], [3.866, 6.87, 14.759], [5.783, 8.205, 14.712], [5.784, 9.605, 12.817], [0.002, 10.884, 16.626], [0.003, 1.224, 18.618], [1.883, 2.619, 18.58], [1.924, 4.037, 16.699], [0.019, 10.737, 20.515], [0.098, 1.119, 22.465], [1.876, 2.615, 22.497], [1.811, 3.888, 20.539], [0.003, 5.422, 16.597], [0.015, 6.689, 18.57], [1.893, 8.062, 18.53], [1.926, 9.512, 16.688], [0.023, 5.383, 20.509], [-0.002, 6.674, 22.475], [1.884, 8.061, 22.499], [1.823, 9.278, 20.507], [3.859, 10.883, 16.604], [3.854, 1.37, 18.492], [5.825, 2.613, 18.518], [5.789, 4.043, 16.663], [3.841, 10.755, 20.49], [3.737, 1.247, 22.566], [5.81, 2.634, 22.459], [5.881, 3.998, 20.368], [3.859, 5.419, 16.573], [3.855, 6.821, 18.445], [5.826, 8.058, 18.551], [5.788, 9.503, 16.686], [3.813, 5.396, 20.502], [3.847, 6.802, 22.575], [5.814, 8.061, 22.498], [5.886, 9.308, 20.521], [0.007, 10.751, 24.41], [-0.005, 1.221, 26.307], [1.882, 2.617, 26.263], [1.904, 4.008, 24.381], [0.007, 10.74, 28.219], [0.081, 1.141, 30.181], [1.869, 2.656, 30.228], [1.809, 3.87, 28.231], [0.008, 5.372, 24.413], [0.012, 6.692, 26.33], [1.887, 8.06, 26.295], [1.91, 9.415, 24.407], [0.01, 5.355, 28.262], [-0.012, 6.72, 30.211], [1.874, 8.145, 30.289], [1.819, 9.298, 28.25], [3.834, 10.753, 24.413], [3.849, 1.35, 26.212], [5.813, 2.615, 26.266], [5.771, 4.104, 24.483], [3.844, 10.762, 28.235], [3.754, 1.277, 30.316], [5.822, 2.731, 30.329], [5.878, 3.962, 28.144], [3.817, 5.379, 24.418], [3.84, 6.813, 26.244], [5.815, 8.054, 26.287], [5.783, 9.438, 24.395], [3.819, 5.367, 28.296], [3.856, 6.861, 30.331], [5.823, 8.159, 30.286], [5.882, 9.315, 28.245]]}, "run_times": ["r²SCAN+rVV10 relaxation of a strained layer in VASP, 2 runs (32 atoms): 1,278 to 1,389 s each on 16 vCPUs (AMD EPYC).", "r²SCAN and HSE06 levels of a strained layer in VASP, 2 runs (32 atoms): 1,920 to 2,273 s each on 16 vCPUs (AMD EPYC).", "r²SCAN levels of a strained layer, without and with spin–orbit coupling, in VASP, 2 runs (32 atoms): 643 to 876 s each on 16 vCPUs (AMD EPYC).", "r²SCAN relaxation of the superlattice in VASP (128 atoms): 2,672 s on 60 vCPUs (AMD EPYC)."]}